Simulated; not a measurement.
{"material": "amorphous SiO₂/largely crystalline HfO₂ with an oxide layer of 75% Al and 25% Y", "family": "dipole layers between amorphous silica and largely crystalline hafnia", "design": {"dopant": "Al", "codopant": "Y", "share": 25}, "added_cations_1e14_per_cm2": {"Al": 5.44, "Y": 1.81}, "method": "Learned potentials made this structure. NEP89 quenched the two films, and PET-MAD relaxed them, and then, with every mass set to 25 u, melted the middle of the stack at 5000 K, held it at 3200 K for 4.5 ps, cooled it to 1400 K in 9 ps and then to 100 K, and relaxed it. r²SCAN at 500 eV (PAW, Γ point, dipole correction) then relaxed it for up to 12 steps, towards 0.12 eV/Å. Atoms tagged 0 stayed where the potentials put them, and those tagged 2 moved as one body. The undoped stacks' and crystalline oxides' values were calculated beforehand in the DFT code, with the same PAW files. A threshold shift is the vacuum step of a blank, which is the same stack with a layer of HfO₂, less this stack's.", "check_against_measurements": "This method missed its check: for six elements, differences between mean shifts were 0.32 V off, where 0.25 was allowed and predicting no change gives 0.44. That supports a large change's direction, and not its size. The other quantities are unchecked. Measured with Al alone, in other stacks: +40 mV for each 10¹⁴/cm² (Suarez-Segovia et al., IEEE Electron Device Letters), and +0.12 V for 0.56 nm of its oxide (Zheng et al., IEEE Transactions on Electron Devices, 2022). Measured with Y alone, in other stacks: −0.14 V for 0.1 nm of its oxide, and −0.22 V for 0.7 nm (Zheng et al., IEEE Transactions on Electron Devices, 2022).", "limits": "There is no silicon channel, gate metal or fixed charge, and the layer was put at the interface by hand. The potentials have no explicit long-range electrostatics. PET-MAD's energies favour large dipoles more than r²SCAN's do, so it probably exaggerates differences between layers. The slab's free faces can set its gap. The melt's height is fixed by an assumed volume for each oxide, which the added thickness mostly repeats.", "note": "This is one small glass. Its step scatters from glass to glass by 0.6 to 1.2 V, depending on the layer, so only the mean of many is a prediction. A state's shares are as the DFT code divides it among the atoms, and another division would give other shares.", "zero_of_the_shifts": "The blank only adds HfO₂ to HfO₂, which should shift nothing, yet its vacuum step lies 0.26 ± 0.05 V from that of the stack with no layer, for an unknown cause. So the zero of these shifts is unsure by about that much, and those from the blank were mostly more negative than the measured ones. This layer's mean shift is negative from the blank and positive from the stack with no layer, so the calculation doesn't show which way it moves a threshold.", "threshold_shift_of_all_cells_V": {"mean": -0.074, "standard_error": 0.081, "cells": 128, "mean_from_the_stack_with_no_layer": 0.19}, "r2SCAN": {"vacuum_step_hafnia_less_silica_eV": -1.625, "slab_gap_eV": 3.92, "highest_filled_state_shares": {"Si": 0.04, "O": 0.96, "Hf": 0.0, "Al": 0.0, "Y": 0.0}, "lowest_empty_state_shares": {"Si": 0.0, "O": 0.38, "Hf": 0.61, "Al": 0.0, "Y": 0.0}, "threshold_shift_V": 0.377, "largest_force_left_eV_per_angstrom": 0.115, "dopants": {"Al": {"effective_coordination_number": 4.35, "oxygen_bond_angstrom": 1.806, "share_of_its_oxygens_on_Si": 0.29, "share_of_its_oxygens_on_Hf": 0.76}, "Y": {"effective_coordination_number": 3.27, "oxygen_bond_angstrom": 2.155, "share_of_its_oxygens_on_Si": 0.57, "share_of_its_oxygens_on_Hf": 0.57}}, "Si_O_Si_bridges": 42, "oxygens_on_one_Si": 13, "O_O_bonds": 0}, "structure_from_the_learned_potentials": {"cell_angstrom": [10.5, 10.5, 29.0], "elements": "Si O O O O O O Si O Si O O Si O Si Si O O O O O O O Si O Si Si Si O Si O O Si O Si O O O Si Si O O O O O O Si Si O O O O O O Si Si O O O O O Si Si O O O O Si O Si O Si Hf O O Hf O O Hf Hf Hf O O Hf O O Hf O O O O O O Hf Hf O O Hf O O O O O O O O Hf O O Hf O O Hf Hf O O Hf O O O O O O Hf O Hf O O O Hf O O O Hf Hf Hf Hf O O O O O Hf Hf O O Al Al Y O O O O Al O Al O O O O Al Al Y O", "tags": "11101010101011101001100101010110001111101001011000011100110100110100000121111222111222112121221211121112111222122122121122212111121221212121222211111111111111111111", "positions_angstrom": [[3.894, 3.428, 12.694], [10.307, 9.525, 11.941], [0.102, 4.274, 12.009], [4.388, 4.452, 6.336], [1.48, 5.609, 10.33], [7.135, 4.186, 6.269], [2.262, 10.378, 12.379], [8.097, 5.47, 6.645], [4.951, 2.901, 11.552], [2.338, 1.19, 6.08], [5.898, 9.588, 13.1], [5.652, 2.505, 7.714], [5.278, 7.218, 9.834], [8.681, 5.351, 10.577], [9.395, 5.466, 11.93], [0.326, 8.301, 8.706], [5.35, 8.638, 10.763], [5.387, 7.601, 8.314], [7.51, 8.94, 7.247], [9.867, 8.91, 17.421], [2.526, 3.71, 11.891], [2.685, 3.723, 8.048], [7.8, 0.941, 7.838], [6.517, 2.616, 11.122], [9.202, 10.196, 5.692], [6.496, 9.458, 14.651], [0.176, 9.542, 6.023], [1.338, 4.109, 10.887], [9.549, 5.746, 5.944], [0.894, 9.94, 13.09], [1.185, 5.924, 14.14], [5.148, 8.707, 6.052], [6.307, 1.23, 8.485], [0.181, 9.492, 7.637], [2.322, 6.973, 10.611], [3.37, 7.236, 14.86], [9.555, 8.328, 9.717], [6.575, 6.382, 10.271], [7.387, 5.103, 9.483], [5.132, 10.328, 6.308], [5.33, 9.875, 15.653], [1.743, 5.409, 6.108], [5.978, 4.854, 8.55], [1.07, 2.97, 9.788], [0.517, 6.892, 7.915], [3.254, 1.583, 9.816], [2.052, 7.271, 13.803], [0.481, 6.482, 6.341], [0.49, 7.967, 5.556], [2.345, 2.781, 5.623], [3.814, 0.568, 5.763], [3.812, 6.628, 10.109], [1.636, 8.205, 9.764], [6.27, 1.233, 10.169], [2.765, 4.144, 6.478], [6.256, 7.944, 6.983], [7.244, 3.547, 10.095], [2.471, 7.251, 12.221], [8.501, 5.274, 8.22], [1.744, 3.202, 15.023], [6.557, 0.323, 5.645], [7.849, 10.387, 6.576], [6.319, 8.37, 12.062], [7.874, 8.556, 11.733], [1.267, 0.123, 5.451], [7.262, 2.588, 12.561], [5.297, 0.058, 7.934], [2.272, 2.344, 8.794], [1.971, 1.234, 7.664], [5.749, 4.013, 7.16], [7.004, 6.656, 6.365], [9.422, 8.345, 11.336], [10.075, 2.142, 23.114], [4.803, 8.146, 18.272], [7.224, 3.002, 17.352], [1.167, 5.529, 19.419], [6.548, 4.551, 14.92], [3.677, 3.89, 23.54], [2.235, 7.389, 22.019], [4.826, 5.639, 23.107], [3.277, 2.117, 18.48], [4.266, 4.726, 13.547], [7.373, 7.466, 19.812], [10.074, 5.641, 23.122], [6.075, 5.64, 21.522], [6.117, 0.389, 23.488], [0.383, 2.013, 19.536], [1.131, 2.644, 17.74], [8.926, 7.392, 23.549], [2.078, 5.681, 17.567], [8.929, 0.398, 23.549], [10.345, 0.02, 19.286], [8.927, 3.89, 23.544], [4.824, 9.136, 23.112], [0.719, 8.679, 18.962], [0.825, 9.134, 21.537], [7.886, 10.264, 14.758], [9.196, 3.06, 17.122], [3.403, 3.587, 16.765], [0.868, 3.892, 23.487], [7.878, 5.758, 17.496], [4.916, 5.898, 16.479], [9.985, 4.244, 19.011], [3.353, 9.138, 21.725], [6.77, 7.866, 15.044], [2.057, 8.622, 17.531], [0.247, 4.224, 14.244], [8.604, 2.142, 21.725], [0.869, 0.391, 23.487], [7.49, 7.391, 22.015], [3.166, 1.055, 16.662], [3.677, 7.389, 23.539], [10.076, 9.14, 23.124], [5.509, 3.963, 16.777], [8.604, 9.143, 21.738], [3.349, 5.64, 21.723], [5.31, 6.179, 14.44], [0.832, 2.14, 21.531], [5.131, 0.771, 18.418], [7.174, 0.344, 19.983], [0.823, 5.644, 21.535], [3.356, 2.138, 21.73], [6.118, 3.896, 23.487], [6.701, 2.189, 19.296], [3.678, 0.387, 23.543], [6.208, 9.095, 19.317], [8.886, 1.869, 18.81], [7.475, 9.554, 17.809], [8.959, 2.768, 14.792], [7.492, 0.392, 22.021], [2.064, 7.299, 19.876], [8.602, 5.642, 21.734], [6.117, 7.386, 23.483], [8.392, 5.675, 19.345], [7.488, 3.892, 22.015], [3.414, 7.3, 17.123], [4.824, 2.139, 23.119], [9.437, 1.08, 16.59], [6.078, 2.146, 21.537], [10.096, 6.886, 19.166], [0.868, 7.392, 23.497], [6.078, 9.135, 21.53], [2.239, 3.889, 22.014], [2.241, 0.388, 22.016], [2.094, 3.723, 19.857], [1.188, 8.617, 14.054], [7.665, 3.655, 13.882], [9.074, 10.486, 17.981], [3.989, 0.532, 11.447], [10.414, 4.51, 16.22], [9.959, 6.977, 12.07], [0.15, 0.572, 13.974], [2.21, 0.93, 19.693], [4.91, 0.662, 16.654], [8.782, 4.996, 13.391], [1.668, 4.081, 16.717], [3.706, 2.082, 13.585], [7.443, 3.965, 19.942], [5.208, 2.211, 15.784], [5.887, 6.988, 12.746], [9.213, 0.899, 14.855], [3.333, 2.311, 15.339], [8.212, 7.752, 16.733], [5.001, 3.279, 18.716]]}, "structure_after_r2SCAN": {"cell_angstrom": [10.5, 10.5, 29.0], "elements": "Si O O O O O O Si O Si O O Si O Si Si O O O O O O O Si O Si Si Si O Si O O Si O Si O O O Si Si O O O O O O Si Si O O O O O O Si Si O O O O O Si Si O O O O Si O Si O Si Hf O O Hf O O Hf Hf Hf O O Hf O O Hf O O O O O O Hf Hf O O Hf O O O O O O O O Hf O O Hf O O Hf Hf O O Hf O O O O O O Hf O Hf O O O Hf O O O Hf Hf Hf Hf O O O O O Hf Hf O O Al Al Y O O O O Al O Al O O O O Al Al Y O", "tags": "11101010101011101001100101010110001111101001011000011100110100110100000121111222111222112121221211121112111222122122121122212111121221212121222211111111111111111111", "positions_angstrom": [[3.959, 3.519, 12.555], [10.361, 9.556, 11.892], [0.118, 4.29, 11.926], [4.388, 4.452, 6.336], [1.476, 5.636, 10.266], [7.135, 4.186, 6.269], [2.352, 10.337, 12.354], [8.097, 5.47, 6.645], [5.029, 3.15, 11.385], [2.338, 1.19, 6.08], [5.953, 9.648, 13.005], [5.652, 2.505, 7.714], [5.281, 7.214, 9.825], [8.654, 5.395, 10.588], [9.438, 5.509, 11.895], [0.326, 8.301, 8.706], [5.385, 8.656, 10.7], [5.387, 7.601, 8.314], [7.51, 8.94, 7.247], [10.008, 8.933, 17.278], [2.544, 3.78, 11.83], [2.685, 3.723, 8.048], [7.8, 0.941, 7.838], [6.56, 2.675, 11.047], [9.202, 10.196, 5.692], [6.6, 9.495, 14.534], [0.176, 9.542, 6.023], [1.351, 4.135, 10.815], [9.549, 5.746, 5.944], [0.959, 9.947, 13.038], [1.243, 5.936, 14.082], [5.148, 8.707, 6.052], [6.307, 1.23, 8.485], [0.181, 9.492, 7.637], [2.328, 6.988, 10.574], [3.424, 7.269, 14.786], [9.551, 8.334, 9.698], [6.562, 6.362, 10.266], [7.396, 5.108, 9.466], [5.132, 10.328, 6.308], [5.434, 9.901, 15.535], [1.743, 5.409, 6.108], [5.978, 4.854, 8.55], [1.051, 2.965, 9.759], [0.517, 6.892, 7.915], [3.265, 1.628, 9.834], [2.09, 7.291, 13.754], [0.481, 6.482, 6.341], [0.49, 7.967, 5.556], [2.345, 2.781, 5.623], [3.814, 0.568, 5.763], [3.815, 6.63, 10.09], [1.639, 8.225, 9.747], [6.262, 1.261, 10.165], [2.765, 4.144, 6.478], [6.256, 7.944, 6.983], [7.356, 3.518, 9.995], [2.49, 7.269, 12.174], [8.501, 5.274, 8.22], [1.886, 3.211, 14.857], [6.557, 0.323, 5.645], [7.849, 10.387, 6.576], [6.351, 8.41, 11.992], [7.917, 8.564, 11.717], [1.267, 0.123, 5.451], [7.274, 2.63, 12.495], [5.297, 0.058, 7.934], [2.272, 2.344, 8.794], [1.971, 1.234, 7.664], [5.749, 4.013, 7.16], [7.004, 6.656, 6.365], [9.461, 8.374, 11.314], [10.271, 2.177, 22.916], [4.936, 8.201, 18.142], [7.334, 3.02, 17.192], [1.319, 5.551, 19.231], [6.612, 4.607, 14.795], [3.874, 3.926, 23.343], [2.431, 7.424, 21.821], [5.022, 5.674, 22.909], [3.41, 2.155, 18.325], [4.28, 4.762, 13.507], [7.547, 7.5, 19.612], [10.27, 5.676, 22.925], [6.271, 5.675, 21.324], [6.313, 0.424, 23.29], [0.526, 2.042, 19.361], [1.288, 2.661, 17.583], [9.122, 7.427, 23.352], [2.182, 5.696, 17.378], [9.125, 0.433, 23.351], [10.479, 0.058, 19.122], [9.123, 3.925, 23.346], [5.02, 9.172, 22.915], [0.862, 8.725, 18.801], [1.021, 9.17, 21.34], [7.987, 10.307, 14.607], [9.304, 3.096, 16.982], [3.545, 3.63, 16.593], [1.064, 3.928, 23.289], [8.077, 5.745, 17.302], [5.041, 5.958, 16.401], [10.146, 4.272, 18.858], [3.549, 9.173, 21.527], [6.887, 7.908, 14.913], [2.189, 8.698, 17.369], [0.358, 4.203, 14.119], [8.801, 2.177, 21.527], [1.065, 0.426, 23.29], [7.687, 7.426, 21.818], [3.308, 1.102, 16.499], [3.873, 7.424, 23.342], [10.272, 9.176, 22.927], [5.628, 4.006, 16.643], [8.8, 9.178, 21.54], [3.545, 5.675, 21.526], [5.349, 6.22, 14.36], [1.028, 2.175, 21.334], [5.282, 0.802, 18.268], [7.37, 0.375, 19.786], [1.019, 5.679, 21.338], [3.552, 2.173, 21.533], [6.314, 3.931, 23.29], [6.846, 2.223, 19.123], [3.874, 0.422, 23.346], [6.369, 9.138, 19.133], [9.038, 1.921, 18.657], [7.616, 9.573, 17.613], [9.043, 2.791, 14.663], [7.688, 0.427, 21.823], [2.252, 7.318, 19.666], [8.799, 5.678, 21.537], [6.313, 7.421, 23.286], [8.55, 5.712, 19.164], [7.684, 3.928, 21.818], [3.52, 7.338, 17.041], [5.02, 2.174, 22.922], [9.545, 1.108, 16.453], [6.274, 2.181, 21.339], [10.258, 6.915, 19.014], [1.064, 7.427, 23.299], [6.274, 9.17, 21.333], [2.436, 3.924, 21.817], [2.437, 0.423, 21.819], [2.279, 3.755, 19.667], [1.208, 8.625, 14.012], [7.736, 3.693, 13.796], [9.203, 10.502, 17.827], [4.043, 0.564, 11.444], [10.552, 4.492, 16.083], [10.019, 7.009, 12.032], [0.252, 0.629, 13.878], [2.365, 0.941, 19.53], [5.041, 0.706, 16.512], [8.854, 5.037, 13.354], [1.808, 4.092, 16.544], [3.842, 2.114, 13.388], [7.61, 4.003, 19.75], [5.346, 2.245, 15.619], [5.877, 7.043, 12.678], [9.301, 0.942, 14.728], [3.487, 2.344, 15.169], [8.388, 7.756, 16.539], [5.13, 3.311, 18.571]]}, "run_times": ["melt and quench of 2 cells with the learned potential PET-MAD, 64 runs (164 atoms): 2,008 to 5,995 s each on 4 vCPUs (AMD EPYC, Intel Xeon).", "r²SCAN relaxation, 128 runs (164 atoms): 88 to 833 s each on 16 vCPUs (AMD EPYC, Intel Xeon).", "HSE06 single point, 4 runs (164 atoms): 411 to 614 s each on 16 vCPUs (AMD EPYC)."]}